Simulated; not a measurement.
{"formula": "Sc4AsSe2S", "space_group": "P2/m", "property": "orbital make-up of the electronic states", "method": {"name": "r²SCAN, with Löwdin's projections of the states", "program": "our DFT code", "known_error": "In our tests on 61 crystals, our DFT code and VASP agreed within 0.05 eV on a centre and 1 point on a share nine times in ten, but another choice of orbitals often changes a share by 10 to 60% of itself, and typically moves a centre by 0.1 eV, or by 0.3 for an early metal's d and 0.7 for a metal's p."}, "notes": ["Our DFT code projects the states on free atoms' orbitals, made orthogonal by Löwdin's method, and our own script averages over energy, so counts and shares are approximate.", "A shell's centre is the mean energy of the middle 80% of its filled states, over all its element's atoms, and its marks are the means around their 10% and 90% points. Its count includes its share of the bonds, so a formally empty shell has one too.", "Energies are from the Fermi level, and states are counted down to −17 eV. A shell may have gaps between its marks, so its centre is a mean and needn't be a level. Weight in a distant band can pull a mark far out, and the centre too.", "Densities of states are of both spins, and are converged to about 5%, except beside narrow peaks and in dips. Those at the Fermi level are averaged over about 0.1 eV, so beside a steep edge they take in its tail.", "The rest of the states lies in shells that aren't named, such as most elements' outer s, or in no orbital, as between the atoms. Most metals' empty p shells aren't projected on, so their neighbours' counts and shares take in part of that weight.", "The d shell of Sc is wide enough to take in part of the neighbours' states, so its weight in the filled states and at the Fermi level can be too high.", "These states are calculated without spin–orbit coupling, which would split Se 4p."], "structure": {"cell": {"a": 6.593, "b": 3.812, "c": 6.668, "beta": 109.31}, "sites": [["Sc", "2m", 0.263, 0, 0.7734], ["Sc", "2n", 0.2481, 0.5, 0.2316], ["As", "1a", 0, 0, 0], ["Se", "1f", 0, 0.5, 0.5], ["Se", "1g", 0.5, 0, 0.5], ["S", "1e", 0.5, 0.5, 0]], "relaxed_in": "r²SCAN", "starting_structure": "a calculated one from the Alexandria database"}, "values": {"filled_shells": {"Sc 3d": {"electrons_per_atom": 1.9, "centre_eV": -3.33, "lower_mark_eV": null, "upper_mark_eV": -0.3}, "As 4s": {"electrons_per_atom": 1.5, "centre_eV": -11.88, "lower_mark_eV": -12.1, "upper_mark_eV": -11.0}, "As 4p": {"electrons_per_atom": 4.1, "centre_eV": -3.66, "lower_mark_eV": -5.7, "upper_mark_eV": -2.7}, "Se 4p": {"electrons_per_atom": 4.8, "centre_eV": -4.89, "lower_mark_eV": -6.4, "upper_mark_eV": -3.5}, "S 3p": {"electrons_per_atom": 4.8, "centre_eV": -5.72, "lower_mark_eV": -6.7, "upper_mark_eV": -4.4}}, "states_at_the_fermi_level_per_eV_per_atom": 0.48, "mean_states_per_eV_per_atom_in_ranges_from_the_fermi_level": {"−1.5 to 0 eV": 0.25, "−0.3 to 0 eV": 0.4, "0 to 0.3 eV": 0.5, "0 to 1.5 eV": 0.97}, "shares_at_the_fermi_level_percent": {"Sc 3d": 88, "Se 4p": 4, "As 4p": 2, "S 3p": 1, "the rest": 6}, "states_at_the_fermi_level_per_eV_per_atom_of_its_element": {"Sc 3d": 0.85, "As 4s": 0.004, "As 4p": 0.06, "Se 4p": 0.072, "S 3p": 0.035}}, "ground_state": {"method": "r²SCAN", "program": "our DFT code", "energy_above_hull_meV_per_atom": 28, "magnetic_order": "none"}, "notes_on_the_results": {"notes": ["Part of Sc 3d lies far down, among the s bands, which pull its lower mark down to −8.9 eV, so that isn't given as a value.", "Within 1.5 eV of the Fermi level the density of states, per eV and atom and averaged over about 0.1 eV, is highest (1.92) at the upper end of that range. Within 1.5 eV of the Fermi level it is lowest (0.051) at the lower end of that range."]}, "run_times": {"this_property": ["Our DFT code, r²SCAN single point with density of states (8 atoms, 324 k-points, 2,057-point k-mesh for the density of states): 30 s on 16 vCPUs (AMD EPYC)."]}}